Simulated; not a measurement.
{"formula": "Nb2CoIrSn2", "space_group": "Pm", "property": "relaxed structure and formation energy", "method": {"name": "r²SCAN", "program": "dft", "known_error": "On alloys and other crystals with few anions or none in our tests, it missed measured formation enthalpies by 0.05 eV per atom and volumes by 1.5% on average. Its competing phases and elements may have used any of our builds. Put on one zero, their energies agreed within 0.13 meV per atom in nine of ten, but about one magnetic run in fifty ended in another state."}, "notes": ["A learned potential took the relaxation's first steps, and DFT finished it. No distortion of lower symmetry was looked for, except any that an order of spins or orbitals brings, so the crystal may be unstable against one.", "The values with spin–orbit coupling rest on a further run, with no atom moved. All the others leave it out.", "The hull is built from a list of measured and predicted phases of these elements, in the same method. Most of those were relaxed by a learned potential and then loosely by DFT, which in a few left the potential's cell as it was.", "In our tests the cohesive energies of 22 transition metals missed by 0.4 eV per atom on average, and a compound carries its elements' errors in proportion.", "A label such as Nb1 counts that element's sites, in the structure's order.", "Our list of phases has no other structure of this formula, so none was compared.", "r²SCAN puts the magnetic metals Cr, Fe and Co too low in energy beside many of their compounds, so one that has been made can seem unstable, most of all where that element is among its competing phases. In our tests, the formation energies of CoSb, Co₂P, Zr₂Co, HfCo₂, FeGe, FeSi and Cr₃Si lay about 0.1 to 0.2 eV per atom above measured ones, but those of Pt's alloys with Cr or Fe (CrPt₃, FePt, FePt₃ and Fe₃Pt) lay about as far below.", "In an intermetallic compound, boride, carbide or silicide of a transition metal, the gap in r²SCAN can be too wide as well as too narrow."], "structure": {"cell": {"a": 7.45, "b": 4.292, "c": 14.236, "beta": 99.85}, "sites": [["Nb", "1a", 0, 0, 0], ["Nb", "1a", 0.2431, 0, 0.7512], ["Nb", "1a", 0.4915, 0, 0.5023], ["Nb", "1a", 0.7454, 0, 0.2426], ["Nb", "1b", 0.0027, 0.5, 0.503], ["Nb", "1b", 0.2442, 0.5, 0.243], ["Nb", "1b", 0.499, 0.5, 0.0032], ["Nb", "1b", 0.7554, 0.5, 0.7545], ["Co", "1a", 0.1848, 0, 0.5648], ["Co", "1a", 0.6858, 0, 0.0622], ["Co", "1a", 0.939, 0, 0.8156], ["Co", "1b", 0.1853, 0.5, 0.0608], ["Ir", "1a", 0.4317, 0, 0.3089], ["Ir", "1b", 0.4359, 0.5, 0.815], ["Ir", "1b", 0.6857, 0.5, 0.5658], ["Ir", "1b", 0.9347, 0.5, 0.3092], ["Sn", "1a", 0.1228, 0, 0.3807], ["Sn", "1a", 0.3697, 0, 0.1172], ["Sn", "1a", 0.6352, 0, 0.8799], ["Sn", "1a", 0.8835, 0, 0.6308], ["Sn", "1b", 0.1163, 0.5, 0.8782], ["Sn", "1b", 0.3624, 0.5, 0.6245], ["Sn", "1b", 0.6225, 0.5, 0.3754], ["Sn", "1b", 0.8713, 0.5, 0.1167]], "relaxed_in": "r²SCAN", "before_relaxation": {"source": "a calculated one from the Open Quantum Materials Database", "space_group": "Pm", "cell": {"a": 7.49, "b": 4.315, "c": 14.319, "beta": 99.85}, "sites": [["Nb", "1a", 0, 0, 0], ["Nb", "1a", 0.2436, 0, 0.7511], ["Nb", "1a", 0.493, 0, 0.502], ["Nb", "1a", 0.7463, 0, 0.2425], ["Nb", "1b", 0.0033, 0.5, 0.5027], ["Nb", "1b", 0.2451, 0.5, 0.2428], ["Nb", "1b", 0.4988, 0.5, 0.0027], ["Nb", "1b", 0.7552, 0.5, 0.7541], ["Co", "1a", 0.1858, 0, 0.5646], ["Co", "1a", 0.686, 0, 0.0621], ["Co", "1a", 0.9389, 0, 0.8152], ["Co", "1b", 0.1853, 0.5, 0.0607], ["Ir", "1a", 0.4327, 0, 0.3086], ["Ir", "1b", 0.4357, 0.5, 0.8148], ["Ir", "1b", 0.6866, 0.5, 0.5656], ["Ir", "1b", 0.9358, 0.5, 0.3089], ["Sn", "1a", 0.1242, 0, 0.3809], ["Sn", "1a", 0.3699, 0, 0.1167], ["Sn", "1a", 0.6355, 0, 0.8798], ["Sn", "1a", 0.8847, 0, 0.6305], ["Sn", "1b", 0.1156, 0.5, 0.8781], ["Sn", "1b", 0.3629, 0.5, 0.6241], ["Sn", "1b", 0.6236, 0.5, 0.3753], ["Sn", "1b", 0.8712, 0.5, 0.1164]]}}, "values": {"formation_energy_eV_per_atom": -0.455, "energy_above_hull_meV_per_atom": 20, "cohesive_energy_eV_per_atom": 5.66, "band_gap_eV": 0.96, "gap_is_direct": true, "least_direct_gap_eV": 0.96, "density_g_per_cm3": 9.99, "volume_Å3_per_atom": 18.69, "magnetic_order": "none", "formation_energy_with_spin_orbit_eV_per_atom": -0.454, "band_gap_with_spin_orbit_eV": 0.89, "least_direct_gap_with_spin_orbit_eV": 0.89, "dimensions_of_bonding": 3, "is_polar": true, "nearest_neighbours_Å": {"Nb–Co": 2.53, "Co–Sn": 2.56, "Nb–Ir": 2.64, "Ir–Sn": 2.66}, "neighbours": {"Nb1": "4 Co (1 at 2.59, 2 at 2.62 and 1 at 2.64 Å) and 6 Sn (1 at 2.95, 3 at 2.97 and 2 at 2.98 Å)", "Nb2, Nb5 and Nb8": "2 Co at 2.59 to 2.61 Å, 2 Ir at 2.65 to 2.72 Å and 6 Sn at 2.92 to 3.19 Å", "Nb3, Nb4 and Nb6": "1 Co at 2.53 to 2.59 Å, 3 Ir at 2.64 to 2.71 Å and 6 Sn at 2.99 to 3.17 Å", "Nb7": "3 Co (1 at 2.61 and 2 at 2.62 Å), 1 Ir at 2.64 Å and 6 Sn at 2.95 to 3.09 Å", "Co1, Co2, Co3 and Co4": "4 Sn at 2.56 to 2.61 Å and 4 Nb at 2.53 to 2.64 Å", "Ir1, Ir2, Ir3 and Ir4": "4 Nb at 2.64 to 2.72 Å and 4 Sn at 2.66 to 2.70 Å", "Sn1": "1 Co at 2.58 Å, 3 Ir at 2.67 Å and 6 Nb (3 at 2.99 and 3 at 3.14 Å)", "Sn2, Sn5 and Sn8": "3 Co at 2.56 to 2.61 Å, 1 Ir at 2.69 to 2.70 Å and 6 Nb at 2.95 to 3.09 Å", "Sn3, Sn4 and Sn6": "2 Co at 2.56 to 2.59 Å, 2 Ir at 2.67 to 2.68 Å and 6 Nb at 2.92 to 3.19 Å", "Sn7": "4 Ir (3 at 2.66 and 1 at 2.67 Å) and 6 Nb at 3.07 to 3.11 Å"}, "lowest_mixture_of_other_formulas": [{"formula": "NbCoSn", "space_group": "F-43m", "share_of_atoms": 0.5, "formation_energy_eV_per_atom": -0.299, "structure_is_from": "the Materials Project"}, {"formula": "NbIrSn", "space_group": "F-43m", "share_of_atoms": 0.5, "formation_energy_eV_per_atom": -0.651, "structure_is_by_analogy": true}], "energy_above_that_mixture_meV_per_atom": 20}, "notes_on_the_results": {"notes": ["The formation energy is relative to bcc Nb, ferromagnetic fcc Co (lower in r²SCAN than its usual form), fcc Ir and grey Sn.", "No moments survive from a start with parallel spins.", "The band gap is direct, at Γ."]}, "run_times": {"relaxation_and_ground_state": ["The learned potential PET-OMat, first guess at the structure, which DFT may not use (24 atoms): 8 s on 4 vCPUs (Intel Xeon).", "r²SCAN single point, 3 runs (24 atoms): from 29 s (96 k-points) to 30 s (24 k-points, spin-polarised) on 16 vCPUs (AMD EPYC), summing to 88 s.", "r²SCAN single point (24 atoms, 30 k-points): 36 s on 4 vCPUs (AMD EPYC).", "r²SCAN relaxation (24 atoms, 40 k-points, 5 steps): 30 s on 16 vCPUs (AMD EPYC).", "r²SCAN single point with band energies, 2 runs (24 atoms, 60 k-points): 26 s (bands at 10 k-points) and 64 s (bands at 112 k-points) on 16 vCPUs (AMD EPYC).", "r²SCAN+SOC single point with band energies (24 atoms, 30 k-points, bands at 9 k-points): 48 s on 16 vCPUs (AMD EPYC).", "Together these used 71 vCPU-minutes."]}}